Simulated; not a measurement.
{"formula": "Ag3RhF6", "space_group": "C2/m", "property": "refractive index and optical absorption", "method": {"name": "r²SCAN by independent particles, moved to HSE06's gap, without excitons, local fields, phonons or spin–orbit coupling", "program": "dft"}, "notes": ["If this gap lies between the filled and the empty d levels of Rh, excitations within that shell can absorb light far below it.", "The onsets share the error of HSE06's gap. In our tests on 13 compounds of Ru, Rh or Os without moments, to which it gave under 2.3 eV, HSE06's gap was always wider than the measured one, by 0.35 eV on average.", "The remaining notes are on the crystal's structure and ground state.", "r²SCAN puts Cu's and Ag's filled d levels too high, so such a compound's gap is typically 1 to 2 eV too narrow, and can close."], "caution": "Some of these results are doubtful; see the notes after them.", "structure": {"cell": {"a": 9.746, "b": 5.559, "c": 6.318, "beta": 126.3}, "sites": [["Ag", "2a", 0, 0, 0], ["Ag", "4i", 0.3005, 0, 0.8139], ["Rh", "2d", 0, 0.5, 0.5], ["F", "4i", 0.2717, 0, 0.4261], ["F", "8j", 0.0796, 0.2585, 0.7804]], "relaxed_in": "r²SCAN", "starting_structure": "a calculated one from the Alexandria database"}, "values": {"refractive_index_at_long_wavelengths": 1.86, "electronic_permittivity": 3.46, "refractive_index_at_589_nm": 1.91, "refractive_index_at_589_nm_by_polarisation": {"along b": 1.89, "nearly perpendicular to the bc plane": 1.9, "at 7° from c": 1.95}, "birefringence_at_long_wavelengths": 0.041, "birefringence_at_589_nm": 0.06, "abbe_number": null, "onset_of_direct_absorption_at_1_per_μm_eV": 3.38, "onset_above_band_gap_eV": 0.71, "onset_of_direct_absorption_at_10_per_μm_eV": 4.25, "direct_absorption_at_589_nm_per_μm": 0, "efficiency_of_an_ideal_solar_cell_0.5_μm_thick_by_direct_absorption_percent": 3.1}, "ground_state": {"method": "r²SCAN", "program": "dft", "energy_above_hull_meV_per_atom": 0, "magnetic_order": "none"}, "notes_on_the_results": {"notes": ["The shift to HSE06's gap, of 1.51 eV, is probably set by d or f levels. It would then be false for the other transitions, and this spectrum far from the real one.", "Every transition is moved up by 1.51 eV, which makes the least direct gap 2.68 eV, as in HSE06. That is also its band gap.", "The transition across r²SCAN's least direct gap, at Γ, is forbidden or nearly so: its Kane energy 2|p|²/m is under 0.01 eV. No transition at that point up to 3.0 eV higher has a mean Kane energy of 1 eV.", "Direct absorption that is under 1 per μm, but can still matter in a thick piece, begins at the least direct gap of 2.68 eV.", "Some polarisation reaches 1 per μm at 3.05 eV, and at 3.68 eV all of them do, a spread of 0.64 eV. The first polarisation lies at 8° from c and the last along b, 90° apart.", "Up to 10 eV, the mean ε₂, smoothed, has peaks of 3.4 at 5.2 eV, 3.8 at 8.5 eV and 3.7 at 9.5 eV.", "The mean index rises by 0.0471 from 656 to 486 nm, for an Abbe number of 19.4, which doesn't count, since the crystal absorbs at or near those wavelengths.", "Sunlight (AM1.5G) offers 4.2 mA/cm² above the band gap of 2.68 eV, of which a film 500 nm thick on a mirror, with no reflection at its front, absorbs 1.4. With only the radiative loss of a perfect absorber with that gap, a film's efficiency would be 3.1%. That is as uncertain as the absorption near the edge.", "The shift exceeds the gap that it corrects, so the strength of the absorption near the edge is uncertain."], "on_the_method": {"known_error": "In our test on pyrite, in which so large a shift was set by d levels, this method put the edge of absorption over 1 eV too high."}}, "run_times": {"this_property": ["HSE06 single point with band energies (10 atoms, 5×5×5 k-mesh, bands at 5 k-points): 28 s on 16 vCPUs (AMD EPYC).", "r²SCAN single point with independent-particle optics, 2 runs (10 atoms, 5×5×5 k-mesh): 14 s (1 k-point for the optics, 19 empty bands) and 4.4 min (36 empty bands) on 4 vCPUs (AMD EPYC).", "Together these used 26 vCPU-minutes."]}}